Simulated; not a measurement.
{"formula": "Ca3SeS2", "space_group": "Immm", "property": "refractive index and optical absorption", "method": {"name": "r²SCAN by independent particles, moved to HSE06's gap, without excitons, local fields, phonons or spin–orbit coupling", "program": "dft", "known_error": "In our tests on 54 crystals with direct gaps over 1.2 eV, it missed the refractive index measured below the gap by 3% on average, while Abbe numbers were about a quarter too high, and absorption near the edge was often only half the measured."}, "notes": ["The onsets share the error of HSE06's gap. In our tests on 150 semiconductors to which it gave 1 to 4 eV, HSE06 missed the measured gap by 0.3 eV on average, and was up to about 1 eV too narrow in ionic ones.", "Coordinates of k are in the reciprocal axes of the conventional cell.", "The remaining notes are on the crystal's structure and ground state.", "The gap in r²SCAN is typically 20 to 30% too narrow, by our tests."], "caution": "Some of these results are doubtful; see the notes after them.", "values": {"refractive_index_at_long_wavelengths": 2.17, "electronic_permittivity": 4.7, "refractive_index_at_589_nm": 2.26, "refractive_index_at_589_nm_by_polarisation": {"along a": 2.26, "along b": 2.25, "along c": 2.26}, "birefringence_at_long_wavelengths": 0.002, "birefringence_at_589_nm": 0.002, "abbe_number": 18, "onset_of_direct_absorption_at_1_per_μm_eV": 4.04, "onset_above_band_gap_eV": 0.86, "onset_of_direct_absorption_at_10_per_μm_eV": 4.21, "direct_absorption_at_589_nm_per_μm": 0, "efficiency_of_an_ideal_solar_cell_0.5_μm_thick_by_direct_absorption_percent": 0.2}, "structure": {"cell": {"a": 4.08, "b": 5.783, "c": 12.256}, "sites": [["Ca", "2a", 0, 0, 0], ["Ca", "4i", 0, 0, 0.3273], ["Se", "2d", 0.5, 0, 0.5], ["S", "4j", 0.5, 0, 0.1661]], "relaxed_in": "r²SCAN", "starting_structure": "a calculated one from the Alexandria database"}, "ground_state": {"method": "r²SCAN", "program": "dft", "energy_above_hull_meV_per_atom": 9, "magnetic_order": "none"}, "notes_on_the_results": {"notes": ["Every transition is moved up by 0.57 eV, which makes the least direct gap 3.75 eV, as in HSE06. The band gap in HSE06 is 3.18 eV, and without phonons nothing is absorbed between the two.", "The transition across r²SCAN's least direct gap, at the zone-boundary point k = (0, 0, 1), is weak: its Kane energy 2|p|²/m is 0.73 eV, as a mean over polarisations (2.2 along a, 0.00 along b and 0.00 along c). The first transition at that point whose mean Kane energy is 1 eV or more lies 0.40 eV higher.", "Some polarisation reaches 1 per μm at 3.77 eV, and at 4.11 eV all of them do, a spread of 0.34 eV. By axis, it is first reached at 3.77 eV along a, 4.11 eV along b and 4.07 eV along c.", "Up to 11 eV, the mean ε₂, smoothed, has a peak of 7.5 at 7.2 eV.", "Sunlight (AM1.5G) offers 1.1 mA/cm² above the band gap of 3.18 eV, of which a film 500 nm thick on a mirror, with no reflection at its front, absorbs 0.1 by direct transitions. With only the radiative loss of a perfect absorber with that gap, a film's efficiency would be 0.2%. With so indirect a gap a real film also absorbs with a phonon's help, as silicon does, and could be far more efficient.", "Spin–orbit coupling, which is left out, narrows the band gap by 0.06 eV, and may move the onsets by as much."]}, "run_times": {"this_property": ["HSE06 single point with band energies (6 atoms, 72 k-points, bands at 1 k-point): 11 s on 16 vCPUs (AMD EPYC).", "r²SCAN single point with independent-particle optics, 2 runs (6 atoms, 128 k-points): 8 s (1 k-point for the optics, 28 empty bands) and 61 s (43 empty bands) on 4 vCPUs (AMD EPYC).", "Together these used 7.5 vCPU-minutes."]}}